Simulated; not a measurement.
{"formula": "C28H26Si2", "space_group": "P-1", "property": "relaxed structure and formation energy", "method": {"name": "r²SCAN+rVV10", "program": "dft", "known_error": "On molecular and organic crystals with hydrogen in our tests, none with a Hubbard U, it put 14 formation energies 0.1 eV per atom below their measured enthalpies, and made volumes 5% too small, on average. Its competing phases and elements may have used any of our builds. Put on one zero, their energies agreed within 0.13 meV per atom in nine of ten, but about one magnetic run in fifty ended in another state."}, "notes": ["The hull is built from a list of measured and predicted phases of these elements, in the same method. Most of those were relaxed by a learned potential and then loosely by DFT, which in a few left the potential's cell as it was.", "The formation energy leaves out zero-point energy, which matters with so much hydrogen.", "The cohesive energy is relative to free atoms, and not to free molecules.", "An organic compound can lie far above the hull and still keep, since its bonds change only over high barriers.", "The groups are judged by their atoms' distances, and leave out bonds to metals.", "A label such as C1 counts that element's sites, in the structure's order.", "The formation energy is relative to diamond Si, graphite and H₂ molecules.", "Our list of phases has no other structure of this formula, so none was compared."], "caution": "Some of these results are doubtful; see the notes after them.", "values": {"formation_energy_eV_per_atom": 0.018, "energy_above_hull_meV_per_atom": 190, "cohesive_energy_eV_per_atom": 5.09, "band_gap_eV": 1.02, "gap_is_direct": false, "least_direct_gap_eV": 1.05, "density_g_per_cm3": 1.2, "volume_Å3_per_atom": 10.32, "magnetic_order": "none", "covalent_groups_of_non_metals_per_formula_unit": {"C28H26Si2": 1}, "dimensions_of_bonding": 0, "is_polar": false, "nearest_neighbours_Å": {"C–H": 1.08, "C–C": 1.22, "Si–C": 1.83}, "neighbours": {"Si": "4 C (1 at 1.83, 1 at 1.86 and 2 at 1.87 Å) [SiC₄ tetrahedron]", "C1": "1 C at 1.22 Å and 1 Si at 1.83 Å (C–C–Si 172°)", "C2, C6 and C7": "3 H at 1.09 Å and 1 Si at 1.86 to 1.87 Å", "C3, C5, C10 and C13": "1 H at 1.08 to 1.09 Å and 2 C at 1.37 to 1.44 Å (C–C–C 109 to 122°)", "C4": "2 C at 1.22 and 1.40 Å (180° apart)", "C8, C9, C11, C12 and C14": "3 C at 1.37 to 1.47 Å", "H1, H2, H3, H4, H5, H6, H7, H8, H9, H10, H11, H12 and H13": "1 C at 1.08 to 1.09 Å"}, "lowest_mixture_of_other_formulas": [{"formula": "CH4", "space_group": "I-43m", "share_of_atoms": 0.58, "formation_energy_eV_per_atom": -0.258, "structure_is_from": "the Materials Project"}, {"formula": "C", "share_of_atoms": 0.348}, {"formula": "SiC", "space_group": "P6_3mc", "share_of_atoms": 0.071, "formation_energy_eV_per_atom": -0.324, "structure_is_from": "the Materials Project"}], "energy_above_that_mixture_meV_per_atom": 190}, "measured": ["Measured at an unlisted temperature: a = 6.189 Å, b = 6.820 Å, c = 16.531 Å, α = 82.44°, β = 87.22° and γ = 63.22° (Chem.Commun., 2013; COD 7109189). The relaxed volume is 6.5% smaller. In the measured cell, the relaxed fractional coordinates put the farthest atom 0.74 Å from its measured place.", "Measured: volume 11.02 Å³/atom (296 K, diffraction)."], "structure": {"cell": {"a": 6.095, "b": 6.799, "c": 16.07, "alpha": 79.5, "beta": 86.06, "gamma": 61.92}, "sites": [["Si", "2i", 0.0026, 0.3385, 0.355], ["C", "2i", 0.0926, 0.7419, 0.7332], ["C", "2i", 0.1378, 0.5327, 0.3154], ["C", "2i", 0.1662, 0.6755, 0.9898], ["C", "2i", 0.181, 0.7952, 0.7858], ["C", "2i", 0.1886, 0.6511, 0.079], ["C", "2i", 0.2822, 0.5204, 0.5825], ["C", "2i", 0.2374, 0.078, 0.4226], ["C", "2i", 0.2669, 0.7955, 0.9385], ["C", "2i", 0.2807, 0.8559, 0.8464], ["C", "2i", 0.3047, 0.747, 0.1154], ["C", "2i", 0.3868, 0.8929, 0.9756], ["C", "2i", 0.4076, 0.8744, 0.0637], ["C", "2i", 0.4066, 0.9835, 0.8315], ["C", "2i", 0.4724, 0.0108, 0.9112], ["H", "2i", -0.0116, 0.3202, 0.7291], ["H", "2i", 0.0707, 0.6007, 0.9631], ["H", "2i", 0.1105, 0.5547, 0.1198], ["H", "2i", 0.1762, 0.5943, 0.3681], ["H", "2i", 0.2415, 0.4635, 0.5289], ["H", "2i", 0.1778, 0.9472, 0.4361], ["H", "2i", 0.3135, 0.4448, 0.2838], ["H", "2i", 0.3577, 0.6362, 0.5577], ["H", "2i", 0.3167, 0.7266, 0.1836], ["H", "2i", 0.2655, 0.116, 0.4831], ["H", "2i", 0.4277, 0.3734, 0.6215], ["H", "2i", 0.4173, 0.0082, 0.3919], ["H", "2i", 0.4475, 0.0512, 0.7697]], "relaxed_in": "r²SCAN+rVV10", "before_relaxation": {"source": "a measured one from the Crystallography Open Database", "space_group": "P-1", "cell": {"a": 6.189, "b": 6.82, "c": 16.531, "alpha": 82.44, "beta": 87.22, "gamma": 63.22}, "sites": [["Si", "2i", 0.0087, 0.3455, 0.3505], ["C", "2i", 0.103, 0.7276, 0.7351], ["C", "2i", 0.1167, 0.5495, 0.3131], ["C", "2i", 0.1683, 0.6774, 0.9855], ["C", "2i", 0.1873, 0.7813, 0.7875], ["C", "2i", 0.1888, 0.6603, 0.0717], ["C", "2i", 0.2382, 0.5501, 0.5773], ["C", "2i", 0.2683, 0.0949, 0.399], ["C", "2i", 0.2679, 0.7917, 0.9372], ["C", "2i", 0.2849, 0.8458, 0.8493], ["C", "2i", 0.3014, 0.7578, 0.1082], ["C", "2i", 0.3863, 0.8934, 0.9748], ["C", "2i", 0.4058, 0.8807, 0.0599], ["C", "2i", 0.4094, 0.9708, 0.8368], ["C", "2i", 0.4744, 0.0039, 0.9148], ["H", "2i", 0.0153, 0.3183, 0.7119], ["H", "2i", 0.0877, 0.6111, 0.9624], ["H", "2i", 0.1229, 0.5796, 0.1045], ["H", "2i", 0.1812, 0.5839, 0.3579], ["H", "2i", 0.1839, 0.5108, 0.5313], ["H", "2i", 0.2174, 0.9828, 0.4171], ["H", "2i", 0.241, 0.4902, 0.2736], ["H", "2i", 0.2883, 0.6628, 0.559], ["H", "2i", 0.3099, 0.7439, 0.1648], ["H", "2i", 0.3262, 0.1313, 0.4449], ["H", "2i", 0.3722, 0.422, 0.6035], ["H", "2i", 0.3958, 0.0409, 0.3602], ["H", "2i", 0.4459, 0.0253, 0.7862]]}}, "notes_on_the_results": {"notes": ["DFT reaches this structure both by itself and after a learned potential has taken the relaxation's first steps. No distortion of lower symmetry was looked for, except any that an order of spins or orbitals brings, so the crystal may be unstable against one.", "The crystal's relaxation moved far from the starting structure.", "Its volume ends 6% smaller than in the measured structure from which it began. The calculation leaves out thermal and zero-point expansion.", "The strongest bonds, judged by their lengths, form separate Si₂C₂₈H₂₆ groups, and the shortest contact between those is H–H at 2.10 Å. Between atoms other than H it is C–C at 3.32 Å.", "No moments survive from a start with parallel spins.", "The band gap is indirect, from the zone-boundary point k = (0, 0, 0.5) to the zone-boundary point k = (0.5, 0, −0.5). The least direct gap lies at the zone-boundary point k = (0.5, 0, −0.5). Here k is in the reciprocal axes of the conventional cell.", "In our tests on crystals of molecules, so narrow a gap in r²SCAN+rVV10 was typically 25 to 40% narrower than HSE06's, which may itself be too narrow."]}, "run_times": {"relaxation_and_ground_state": ["The learned potential PET-MAD, first guess at the structure, which DFT may not use (56 atoms): 25 s on 4 vCPUs (Intel Xeon).", "r²SCAN+rVV10 single point, 2 runs (56 atoms, spin-polarised): 13 s (16 k-points) and 24 s (24 k-points) on 16 vCPUs (Intel Xeon).", "r²SCAN+rVV10 relaxation, 5 runs (56 atoms): from 19 s (40 k-points, 2 steps) to 51 s (32 k-points, 14 steps) on 16 vCPUs (Intel Xeon), summing to 2.9 min.", "r²SCAN+rVV10 single point with band energies, 3 runs (56 atoms, 24 k-points): from 19 s (bands at 15 k-points) to 26 s (bands at 74 k-points) on 16 vCPUs (Intel Xeon), summing to 65 s.", "Together these used 75 vCPU-minutes."]}}